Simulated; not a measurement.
{"formula": "Na2Bi5AuO11", "space_group": "P4/mbm", "property": "elastic stiffness", "method": {"name": "r²SCAN, from the stresses under small strains with the atoms relaxed, at 0 K", "program": "dft", "known_error": "In our tests of r²SCAN on semiconductors and insulators without moments, the bulk modulus was typically 6% from the measured one (167 crystals), and the shear modulus 4%, mostly too high (57)."}, "notes": ["The values leave out spin–orbit coupling.", "The remaining notes are on the crystal's structure and ground state.", "In our tests on compounds of Rh, Ir, Pd, Pt or Au with oxygen or a halogen, the gap in r²SCAN was typically 30 to 50% narrower than HSE06's, which may itself be too wide.", "With spin–orbit coupling a gap in r²SCAN is usually too narrow, so it needn't be nearer the real one than the gap without."], "caution": "Some of these results are doubtful; see the notes after them.", "values": {"bulk_modulus_GPa": null, "shear_modulus_GPa": null, "young_modulus_GPa": null, "poisson_ratio": null, "elastically_stable": null, "elastic_constants_GPa": null, "density_g_per_cm3": 8.32}, "structure": {"cell": {"a": 12.279, "c": 3.875}, "sites": [["Na", "4g", 0.206, 0.706, 0], ["Bi", "2d", 0, 0.5, 0], ["Bi", "8j", 0.0475, 0.2305, 0.5], ["Au", "2a", 0, 0, 0], ["O", "2c", 0, 0.5, 0.5], ["O", "4h", 0.2907, 0.7907, 0.5], ["O", "8i", 0.0025, 0.6706, 0], ["O", "8i", 0.1093, 0.1222, 0]], "relaxed_in": "r²SCAN", "starting_structure": "a measured one from the Crystallography Open Database"}, "ground_state": {"method": "r²SCAN", "program": "dft", "energy_above_hull_meV_per_atom": 67, "magnetic_order": "none"}, "notes_on_the_results": {"notes": ["A strain of about 1% moves atoms by up to 0.41 Å, and that cell ends about 20 meV per atom below the relaxed crystal. So the crystal is unstable, or only a small barrier keeps it from a lower structure, and there are no reliable elastic constants. Atoms of the site O4, counting that element's sites in the structure's order, move furthest, one of them roughly along c, under the strain ε₂ = +1%, ε₅ = −1.5% (x along a and y in the plane of a and b).", "A linear fit to the stresses all the same gives, in GPa, C₁₁ = 159, C₁₂ = 75.2, C₁₃ = 54.0, C₃₃ = 237, C₄₄ = −24.4, C₆₆ = 41.9 (atoms relaxed under strains of about 1%, x along a and y in the plane of a and b). By those the crystal would be mechanically unstable, but such a fit can't show that it is. These numbers may be far off, and don't count as results.", "That fit includes the lower structure's stress, so its numbers aren't this crystal's.", "The remaining notes are on the crystal's structure and ground state.", "The ground state's band edges weren't searched for again with spin–orbit coupling, so its gap with that may be too wide."]}, "run_times": {"this_property": ["r²SCAN relaxation in a fixed cell for the elastic constants, 4 runs (38 atoms, 32 k-points): from 37 s (5 steps) to 90 s (10 steps) on 16 vCPUs, summing to 4.2 min."]}}